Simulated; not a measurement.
{"formula": "CsBa2Mn2F11", "space_group": "I4/mmm", "property": "band gap", "method": {"name": "HSE06, without phonons or spin–orbit coupling", "program": "dft", "known_error": "In our tests on 44 magnetic insulators of 3d metals, HSE06 missed the measured gap, mostly an edge of absorption, by 0.7 eV on average, and was usually too wide."}, "notes": ["Whether the gap is direct is judged in the zone of the magnetic cell, which is twice as large as the crystal's primitive cell and folds its bands.", "Excitations within a partly filled d shell can absorb light far below this gap.", "The remaining notes are on the crystal's structure and ground state.", "r²SCAN+U can choose the wrong magnetic order, or give one to a crystal that really has none."], "structure": {"cell": {"a": 5.772, "c": 16.576}, "sites": [["Cs", "2a", 0, 0, 0], ["Ba", "4d", 0, 0.5, 0.25], ["Mn", "4e", 0, 0, 0.3781], ["F", "2b", 0, 0, 0.5], ["F", "4e", 0, 0, 0.2488], ["F", "16m", 0.2275, 0.2275, 0.3662]], "relaxed_in": "r²SCAN+U (U = 1.7 eV on Mn)", "starting_structure": "a calculated one, made by putting other elements into a structure from the Materials Project or the Crystallography Open Database and relaxing it with the learned potential PET-OMat"}, "values": {"band_gap_eV": 3.7, "gap_type": "indirect", "least_direct_gap_eV": 3.8, "sizes_of_the_largest_moments_within_atomic_spheres_μB": {"Mn": 3.29}}, "ground_state": {"method": "r²SCAN+U", "program": "dft", "energy_above_hull_meV_per_atom": 8, "band_gap_eV": 1.88, "magnetic_order": "antiferromagnetic"}, "run_times": {"this_property": ["HSE06 single point with band energies (32 atoms, 16 k-points, bands at 3 k-points, spin-polarised): 1.7 min on 16 vCPUs (Intel Xeon)."]}}